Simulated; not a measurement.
{"formula": "K3GaS3", "space_group": "C2/m", "property": "relaxed structure and formation energy", "method": {"name": "r²SCAN+rVV10", "program": "dft"}, "notes": ["A learned potential took the relaxation's first steps, and DFT finished it. No distortion of lower symmetry was looked for, except any that an order of spins or orbitals brings, so the crystal may be unstable against one.", "The hull is built from a list of measured and predicted phases of these elements, in the same method. Most of those were relaxed by a learned potential and then loosely by DFT, which in a few left the potential's cell as it was.", "A label such as K1 counts that element's sites, in the structure's order.", "The formation energy is relative to bcc K, α-Ga and orthorhombic S₈.", "The gap in r²SCAN+rVV10 is typically 20 to 30% too narrow, by our tests."], "structure": {"cell": {"a": 8.45, "b": 12.75, "c": 7.44, "beta": 101.64}, "sites": [["K", "4g", 0, 0.178, 0], ["K", "4h", 0, 0.246, 0.5], ["K", "4i", 0.3912, 0, 0.1463], ["Ga", "4i", 0.1708, 0, 0.6495], ["S", "4i", 0.1028, 0, 0.3272], ["S", "8j", 0.2046, 0.3545, 0.2263]], "relaxed_in": "r²SCAN+rVV10", "before_relaxation": {"source": "a calculated one from the Alexandria database", "space_group": "C2/m", "cell": {"a": 8.534, "b": 13.077, "c": 7.585, "beta": 101.73}, "sites": [["K", "4g", 0, 0.1803, 0], ["K", "4h", 0, 0.245, 0.5], ["K", "4i", 0.3895, 0, 0.1471], ["Ga", "4i", 0.1707, 0, 0.6484], ["S", "4i", 0.1026, 0, 0.3288], ["S", "8j", 0.2039, 0.3567, 0.2277]]}}, "values": {"formation_energy_eV_per_atom": -1.332, "energy_above_hull_meV_per_atom": 0, "cohesive_energy_eV_per_atom": 3.48, "band_gap_eV": 3.2, "gap_is_direct": false, "least_direct_gap_eV": 3.29, "density_g_per_cm3": 2.4, "volume_Å3_per_atom": 28.04, "magnetic_order": "none", "dimensions_of_bonding": 3, "is_polar": false, "nearest_neighbours_Å": {"Ga–S": 2.24, "K–S": 3.01}, "neighbours": {"K1": "6 S (2 at 3.12 and 4 at 3.31 Å)", "K2": "6 S (2 at 3.16, 2 at 3.24 and 2 at 3.56 Å) and 2 Ga at 3.54 Å", "K3": "5 S (1 at 3.01, 2 at 3.19 and 2 at 3.30 Å) and 1 K at 3.12 Å", "Ga": "4 S (2 at 2.24 and 2 at 2.35 Å) [GaS₄ tetrahedron, angles 92 to 115°]", "S1": "2 Ga at 2.35 Å (88° apart) and 5 K (1 at 3.01, 2 at 3.31 and 2 at 3.56 Å)", "S2": "1 Ga at 2.24 Å and 6 K at 3.12 to 3.31 Å"}, "shortest_distances_of_other_pairs_Å": {"Ga–Ga": 3.27}, "lowest_mixture_of_other_formulas": [{"formula": "K5GaS4", "space_group": "Pbca", "share_of_atoms": 0.714, "formation_energy_eV_per_atom": -1.337, "structure_is_by_analogy": true}, {"formula": "KGaS2", "space_group": "C2/c", "share_of_atoms": 0.286, "formation_energy_eV_per_atom": -1.251, "structure_is_from": "the Materials Project"}], "energy_above_that_mixture_meV_per_atom": -20}, "notes_on_the_results": {"notes": ["Through its 4 S, Ga shares an edge with 1 Ga. That count leaves out K.", "Another structure of this formula, one from the Materials Project in space group P2_1/c, is level with the crystal, and its volume is about 3% smaller.", "No moments survive from a start with parallel spins.", "The band gap is indirect, from the zone-boundary point k = (0, 1, 0) to Γ. The least direct gap lies at Γ. Here k is in the reciprocal axes of the conventional cell."], "on_the_method": {"known_error": "On compounds with a large volume per atom in our tests, it missed measured formation enthalpies by 0.06 eV per atom and volumes by 1.7% on average. Its competing phases and elements may have used any of our builds. Put on one zero, their energies agreed within 0.13 meV per atom in nine of ten, but about one magnetic run in fifty ended in another state."}}, "run_times": {"relaxation_and_ground_state": ["The learned potential PET-MAD, first guess at the structure, which DFT may not use (14 atoms): 24 s on 4 vCPUs (Intel Xeon).", "r²SCAN+rVV10 single point (14 atoms, 3×3×3 k-mesh, spin-polarised): 20 s on 4 vCPUs (Intel Xeon).", "r²SCAN+rVV10 single point (14 atoms, 5×5×5 k-mesh): 9 s on 16 vCPUs (Intel Xeon).", "r²SCAN+rVV10 relaxation (14 atoms, 3×3×3 k-mesh, 5 steps): 12 s on 16 vCPUs (Intel Xeon).", "r²SCAN+rVV10 single point with band energies, 2 runs (14 atoms, 3×3×3 k-mesh): 9 s (bands at 20 k-points) and 14 s (bands at 76 k-points) on 16 vCPUs (Intel Xeon).", "r²SCAN+rVV10 single point with band energies (14 atoms, 3×3×3 k-mesh, bands at 10 k-points): 10 s on 4 vCPUs (Intel Xeon).", "Together these used 15 vCPU-minutes."]}}